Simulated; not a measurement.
{"formula": "Zr2Pd2InBi", "space_group": "I-42d", "property": "Seebeck coefficient against doping and temperature", "of": {"carriers": "electrons"}, "method": {"name": "Boltzmann equation at a constant relaxation time, on r²SCAN's bands with spin–orbit coupling", "program": "The DFT code and BoltzTraP2 26.3.1", "known_error": "In our tests on 18 doped crystals with gaps under 1 eV in r²SCAN, it missed 76 measured coefficients by 24 μV/K in the median, and nine in ten by under 100."}, "notes": ["BoltzTraP2 interpolated the bands from 193 k-points that symmetry leaves distinct, and misses further points near the edges by about 3 meV.", "In an intermetallic compound of a transition metal, HSE06 can make the gap far too wide.", "The undoped values hang on the gap, and the coefficient above all on the assumption that electrons and holes have the same relaxation time. At 300 K they hold only for a perfect crystal, since a real one's defects can outnumber so few carriers.", "Each mass is that of one parabolic band with as many electrons and the same conductivity or Seebeck coefficient. Those are of the electrons alone, and count the undoped crystal's own among them.", "The values without an axis are for grains of all orientations side by side.", "While one sign of carrier conducts, the coefficient depends on how the relaxation time changes with energy, and not on its length. The second set of values has scattering in proportion to the density of states, which in doped crystals missed measurements by more, nearly always falling short, and sometimes had the wrong sign.", "The highest power factor is sought among the dopings of 10¹⁷ to 10²¹ per cm³ that give the coefficient the carriers' own sign, and leave the Fermi level within 0.5 eV of the gap.", "Doping only moves the Fermi level in the static crystal's bands, which is crude at 10²¹ per cm³. Phonon drag and polarons are left out, and whether the crystal can be so doped or so heated isn't calculated.", "The remaining notes are on the crystal's structure and ground state.", "Without spin–orbit coupling, the gap in r²SCAN of a compound of Pb, Bi or Po can be far wider than the real one, as it is in PbTe and Bi₂Te₃."], "caution": "Some of these results are doubtful; see the notes after them.", "values": {"net_doping_per_cm3": [1e+18, 1e+19, 1e+20, 1e+21], "seebeck_coefficient_microvolt_per_K": {"300 K": [-568, -371, -181, -44], "600 K": [-256, -425, -255, -89], "900 K": [-130, -205, -287, -125]}, "seebeck_coefficient_with_scattering_by_density_of_states_microvolt_per_K": {"300 K": [-504, -311, -142, -23], "600 K": [-314, -385, -210, -52], "900 K": [-203, -247, -244, -80]}, "seebeck_coefficient_by_axis_microvolt_per_K": {"a": {"300 K": [-562, -366, -180, -50], "600 K": [-238, -426, -260, -95], "900 K": [-113, -194, -292, -131]}, "c": {"300 K": [-578, -380, -183, -32], "600 K": [-294, -422, -246, -75], "900 K": [-167, -231, -276, -110]}}, "conductivity_over_relaxation_time_1e18_per_ohm_m_s": {"300 K": [0.04, 0.4, 4.0, 35], "600 K": [0.13, 0.4, 3.8, 33], "900 K": [0.97, 1.1, 3.7, 32]}, "conductivity_over_relaxation_time_by_axis_1e18_per_ohm_m_s": {"a": {"300 K": [0.039, 0.39, 3.8, 36], "600 K": [0.13, 0.4, 3.7, 35], "900 K": [1.0, 1.1, 3.7, 33]}, "c": {"300 K": [0.041, 0.41, 4.4, 33], "600 K": [0.13, 0.42, 4.0, 31], "900 K": [0.91, 1.0, 3.7, 29]}}, "undoped_seebeck_coefficient_microvolt_per_K": {"300 K": -222, "600 K": -141, "900 K": -120}, "undoped_seebeck_coefficient_with_scattering_by_density_of_states_microvolt_per_K": {"300 K": -333, "600 K": -232, "900 K": -197}, "undoped_seebeck_coefficient_by_axis_microvolt_per_K": {"a": {"300 K": -196, "600 K": -117, "900 K": -102}, "c": {"300 K": -276, "600 K": -190, "900 K": -158}}, "undoped_conductivity_over_relaxation_time_1e18_per_ohm_m_s": {"300 K": 0.00038, "600 K": 0.11, "900 K": 0.96}, "undoped_conductivity_over_relaxation_time_by_axis_1e18_per_ohm_m_s": {"a": {"300 K": 0.00038, "600 K": 0.12, "900 K": 0.99}, "c": {"300 K": 0.00038, "600 K": 0.11, "900 K": 0.9}}, "undoped_carriers_of_each_sign_per_cm3": {"300 K": 5900000000000000.0, "600 K": 1.9e+18, "900 K": 1.7e+19}, "fermi_level_above_the_conduction_band_bottom_eV": {"300 K": [-0.1, -0.04, 0.03, 0.21], "600 K": [-0.21, -0.14, -0.01, 0.2], "900 K": [-0.21, -0.19, -0.07, 0.17]}, "conductivity_mass_in_electron_masses": {"300 K": [0.71, 0.71, 0.7, 0.81], "600 K": [0.73, 0.73, 0.74, 0.84], "900 K": [0.79, 0.79, 0.79, 0.89]}, "seebeck_mass_in_electron_masses": {"300 K": [1.8, 1.8, 1.8, 1.5], "600 K": [1.7, 1.7, 1.6, 1.6], "900 K": [1.6, 1.6, 1.6, 1.6]}, "highest_power_factor_over_relaxation_time_1e10_W_per_m_K2_s": {"300 K": 14, "600 K": 32, "900 K": 51}, "doping_at_that_power_factor_per_cm3": {"300 K": 2e+20, "600 K": 4e+20, "900 K": 7e+20}, "seebeck_coefficient_at_that_power_factor_microvolt_per_K": {"300 K": -146, "600 K": -155, "900 K": -153}, "gap_of_these_bands_eV": 0.47}, "structure": {"cell": {"a": 6.414, "c": 12.87}, "sites": [["Zr", "8c", 0, 0, 0.2447], ["Pd", "8d", 0.247, 0.25, 0.125], ["In", "4a", 0, 0, 0], ["Bi", "4b", 0, 0, 0.5]], "relaxed_in": "r²SCAN", "starting_structure": "a calculated one from the Open Quantum Materials Database"}, "ground_state": {"method": "r²SCAN", "program": "dft", "energy_above_hull_meV_per_atom": 0, "magnetic_order": "none"}, "notes_on_the_results": {"notes": ["The undoped crystal's own electrons and holes change the coefficient by 10 μV/K or more up to 10¹⁹ per cm³ at 600 K and up to 10²⁰ at 900 K, and the second set's often at heavier doping and lower temperature too. Those values hang on the gap, and on giving electrons and holes the same relaxation time. HSE06 gives these bands a gap of 0.56 eV.", "The bands have a gap of 0.47 eV, against a gap of 0.50 eV without spin–orbit coupling.", "Within 0.3 eV of their bottom, the conduction bands have minima at Γ (one valley), at a point near k = (0.11, 0, 1) (one valley, in one spin–orbit branch, 0.02 eV higher), at the zone-boundary point k = (0, 0, 1) (one valley, shared by 3 bands of one spin, 0.02 eV higher) and at a point near k = (0.01, 0, 0.71) (2 valleys, 0.26 eV higher). Here k is in the reciprocal axes of the conventional cell. Valleys with a barrier of under 15 meV between them count as one. Where the coupling parts the spins, a valley that is named for a point may lie beside it."]}, "run_times": {"this_property": ["r²SCAN+SOC single point with band energies, 3 runs (12 atoms, 75 k-points): from 28 s (bands at 20 k-points) to 68 s (bands at 119 k-points) on 16 vCPUs (AMD EPYC), summing to 2.4 min.", "BoltzTraP2, band interpolation and Boltzmann transport (12 atoms, 26 bands, 193 irreducible k-points): 7 s on 4 vCPUs (AMD EPYC).", "BoltzTraP2, band interpolation and search for valleys (12 atoms, 26 bands, 193 irreducible k-points): 4 s on 4 vCPUs (AMD EPYC).", "Together these used 39 vCPU-minutes."]}}